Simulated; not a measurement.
{"formula": "ZnVO3", "space_group": "Pnma", "property": "altermagnetism and spin splitting", "method": {"name": "r²SCAN+U (U = 1 eV on V)", "program": "dft", "known_error": "Its classing of a given order agreed with a second analysis for all 137 antiferromagnets in our tests, and r²SCAN overstated the largest splitting by 40% in the one metal that we set against photoemission (Yang et al., arXiv:2405.12575)."}, "notes": ["The remaining notes are on the crystal's structure and ground state.", "r²SCAN+U can choose the wrong magnetic order, or give one to a crystal that really has none.", "A U can give moments to a compound with one d electron that really has none, as it does the metal SrVO₃, and VO₂, whose ions really pair."], "caution": "The crystal's structure or ground state is in some doubt; see the notes after the results.", "values": {"is_altermagnet": true, "largest_spin_moment_within_a_sphere_μB": 0.8, "wave_type": "d", "mean_splitting_in_the_top_1_eV_of_filled_states_eV": 0.016, "mean_splitting_in_the_bottom_1_eV_of_empty_states_eV": 0.009, "largest_splitting_in_those_filled_states_eV": 0.073, "is_clearly_below_other_sorts_of_order": true, "best_other_order_less_best_altermagnet_meV_per_magnetic_atom": 5.9}, "structure": {"cell": {"a": 5.065, "b": 7.505, "c": 5.073}, "sites": [["Zn", "4c", 0.0327, 0.25, 0.4917], ["V", "4a", 0, 0, 0], ["O", "4c", 0.4281, 0.25, 0.3886], ["O", "8d", 0.1912, 0.5612, 0.3317]], "relaxed_in": "r²SCAN+U (U = 1 eV on V)", "starting_structure": "a calculated one from the Alexandria database"}, "ground_state": {"method": "r²SCAN+U", "program": "dft", "energy_above_hull_meV_per_atom": 73, "magnetic_order": "antiferromagnetic"}, "notes_on_the_results": {"notes": ["In the calculated order, spins are parallel out to 3.58 Å, and opposed in all of the V–V pairs at 3.75 Å and in none at 5.07 Å. The real crystal's pattern can be another.", "It is an altermagnet, of d-wave type. No translation or inversion takes one spin's atoms to the other's, but a twofold screw rotation does. So the two spins' bands are split, with a sign that changes across two surfaces through Γ. Of the orders that were searched, the best that isn't an altermagnet lies 5.9 meV per V higher. That compares the best order of each sort on the structure and k-points of the search's rougher runs, and so leaves out what each gains by relaxing. An order that alternates from cell to cell is no altermagnet. For each of the 7 distinct ways to double the cell, the one that is most like this order was also run, with no atom moved from this order's own relaxed structure. The lowest of those, which alternates across the (010) planes, lies 6.3 meV per V higher. The energy that is given for the best other order counts the lowest of the doubled cells too.", "The splittings leave out spin–orbit coupling, and are between each band and the same band of the other spin at its k-point. A mean splitting is over a mesh of 1,009 k-points that is skewed to keep off the planes where symmetry allows no splitting. The largest splitting found in the top 1 eV of the filled states is 0.073 eV, between −0.23 and −0.15 eV from the valence top, at a point near k = (0.33, 0.25, 0). Bands are paired in order of energy, which understates a splitting where they cross. Here k is in the reciprocal axes of the conventional cell.", "The remaining notes are on the crystal's structure and ground state.", "Another structure of this formula, one built by analogy with a form of MgVO₃, in space group Cmcm, lies 68 meV per atom below the crystal."]}, "run_times": {"this_property": ["r²SCAN+U single point with band energies (20 atoms, 192 k-points, bands at 504 k-points, spin-polarised): 39 s on 16 vCPUs (AMD EPYC).", "r²SCAN+U single point, 8 runs (spin-polarised): from 13 s (20 atoms, 128 k-points) to 35 s (40 atoms, 4×4×4 k-mesh) on 16 vCPUs (AMD EPYC), summing to 3.5 min.", "Together these used 66 vCPU-minutes."]}}